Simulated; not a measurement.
{"formula": "Ba2SrAl2Ge2", "space_group": "Immm", "property": "orbital make-up of the electronic states", "method": {"name": "r²SCAN, with Löwdin's projections of the states", "program": "our DFT code", "known_error": "In our tests on 61 crystals, our DFT code and VASP agreed within 0.05 eV on a centre and 1 point on a share nine times in ten, but another choice of orbitals often changes a share by 10 to 60% of itself, and typically moves a centre by 0.1 eV, or by 0.3 for an early metal's d and 0.7 for a metal's p."}, "notes": ["Our DFT code projects the states on free atoms' orbitals, made orthogonal by Löwdin's method, and our own script averages over energy, so counts and shares are approximate.", "A shell's centre is the mean energy of the middle 80% of its filled states, over all its element's atoms, and its marks are the means around their 10% and 90% points. Its count includes its share of the bonds, so a formally empty shell has one too.", "Energies are from the Fermi level, and states are counted down to −17 eV. A shell may have gaps between its marks, so its centre is a mean and needn't be a level. Weight in a distant band can pull a mark far out, and the centre too.", "Densities of states are of both spins, and are converged to about 5%, except beside narrow peaks and in dips. Those at the Fermi level are averaged over about 0.1 eV, so beside a steep edge they take in its tail.", "The rest of the states lies in shells that aren't named, such as most elements' outer s, or in no orbital, as between the atoms. Most metals' empty p shells aren't projected on, so their neighbours' counts and shares take in part of that weight.", "The empty d shells of Ba and Sr are projected on for the shares, and not for the counts.", "The d shells of Ba and Sr are wide enough to take in part of the neighbours' states, so their weight at the Fermi level can be too high.", "These states are calculated without spin–orbit coupling, which would split Ba 5p."], "values": {"filled_shells": {"Ba 5p": {"electrons_per_atom": 6.0, "centre_eV": -14.24, "lower_mark_eV": -14.5, "upper_mark_eV": -14.0}, "Al 3p": {"electrons_per_atom": 2.5, "centre_eV": -2.66, "lower_mark_eV": -7.9, "upper_mark_eV": -0.6}, "Ge 4s": {"electrons_per_atom": 1.5, "centre_eV": -8.31, "lower_mark_eV": -9.1, "upper_mark_eV": -4.6}, "Ge 4p": {"electrons_per_atom": 3.8, "centre_eV": -2.0, "lower_mark_eV": -4.6, "upper_mark_eV": -0.9}}, "states_at_the_fermi_level_per_eV_per_atom": 0.31, "mean_states_per_eV_per_atom_in_ranges_from_the_fermi_level": {"−1.5 to 0 eV": 0.5, "−0.3 to 0 eV": 0.29, "0 to 0.3 eV": 0.33, "0 to 1.5 eV": 0.58}, "shares_at_the_fermi_level_percent": {"Ba 5d": 41, "Sr 4d": 21, "Al 3p": 19, "Ge 4p": 10, "the rest": 8}, "states_at_the_fermi_level_per_eV_per_atom_of_its_element": {"Ba 5d": 0.45, "Sr 4d": 0.46, "Al 3p": 0.21, "Ge 4s": 0.005, "Ge 4p": 0.11}}, "structure": {"cell": {"a": 4.301, "b": 4.997, "c": 20.025}, "sites": [["Ba", "4i", 0, 0, 0.1835], ["Sr", "2b", 0, 0.5, 0.5], ["Al", "4j", 0.5, 0, 0.4367], ["Ge", "4i", 0, 0, 0.3672]], "relaxed_in": "r²SCAN", "starting_structure": "a calculated one from the Open Quantum Materials Database"}, "ground_state": {"method": "r²SCAN", "program": "our DFT code", "energy_above_hull_meV_per_atom": 3, "magnetic_order": "none"}, "notes_on_the_results": {"notes": ["Within 1.5 eV of the Fermi level the density of states, per eV and atom and averaged over about 0.1 eV, is highest (1.03) at +0.75 eV. It stays above half of that from +0.38 to +0.97 eV. Within 1.5 eV of the Fermi level it is lowest (0.19) at −0.35 eV."]}, "run_times": {"this_property": ["Our DFT code, r²SCAN single point with density of states, 2 runs (7 atoms, 9×9×9 k-mesh, 16×16×16 k-mesh for the density of states): 48 to 51 s each on 16 vCPUs (AMD EPYC).", "Of these, the runs added for the analysis of the shells (methods run: r²SCAN) used 14 vCPU-minutes.", "Of these, the runs added for the analysis of the Fermi level (methods run: r²SCAN) used 13 vCPU-minutes.", "A calculation may also rest on runs that weren't added for it."]}}